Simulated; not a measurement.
{"formula": "Ba2ZnSb2", "space_group": "Ibam", "property": "infrared spectrum", "method": {"name": "r²SCAN+rVV10, from the harmonic vibrations at Γ and the Born charges, with the response to a field in r²SCAN", "program": "dft", "known_error": "In our tests of r²SCAN on 200 measured infrared and Raman lines of 41 crystals, half of the frequencies were within 1.6% and nine in ten within 7%, soft ones worst, but no intensity was compared with a measurement."}, "notes": ["By symmetry, the optical modes are 4Ag + 5B1g + 3B2g + 3B3g, seen in Raman spectra alone; 2B1u + 4B2u + 4B3u, seen in infrared spectra alone; and 2Au, seen in neither.", "The lines are at their harmonic, transverse frequencies. Stability away from Γ wasn't calculated. Only some are described one by one, mostly the strongest. Intensities are areas, averaged over directions and for a mole of the formula as it's written. A relative one has the largest as 100, and is null where symmetry forbids the line. Brackets give the direction of the field that is absorbed. Only the main shares of the kinetic energy are given. A line with no motion named may still stretch bonds.", "The values leave out spin–orbit coupling.", "The remaining notes are on the crystal's structure and ground state.", "Without spin–orbit coupling, a narrow gap in r²SCAN+rVV10 of a compound of Sb, Te, Hg or Tl can be too wide as well as too narrow.", "With spin–orbit coupling a gap in r²SCAN+rVV10 is usually too narrow, so it needn't be nearer the real one than the gap without."], "caution": "Some of these results are doubtful; see the notes after them.", "values": {"infrared_active_lines": 10, "strongest_line_cm-1": 138, "its_intensity_km_per_mol": 238, "total_intensity_km_per_mol": 1009, "highest_polar_longitudinal_frequency_cm-1": 166, "lines": [{"frequency_cm-1": 58, "symmetry": "B1g", "relative_intensity": null, "raman_active": true, "kinetic_energy": "Sb 52%, Ba 48%"}, {"frequency_cm-1": 67, "symmetry": "B2u (∥ b)", "relative_intensity": 6, "raman_active": false, "kinetic_energy": "Ba 69%, Sb 29%"}, {"frequency_cm-1": 89, "symmetry": "B1u (∥ c)", "relative_intensity": 89, "raman_active": false, "kinetic_energy": "Ba 53%, Sb 39%"}, {"frequency_cm-1": 91, "symmetry": "B3u (∥ a)", "relative_intensity": 52, "raman_active": false, "kinetic_energy": "Sb 77%, Ba 21%"}, {"frequency_cm-1": 106, "symmetry": "B3u (∥ a)", "relative_intensity": 55, "raman_active": false, "kinetic_energy": "Sb 60%, Ba 38%"}, {"frequency_cm-1": 109, "symmetry": "B2u (∥ b)", "relative_intensity": 72, "raman_active": false, "kinetic_energy": "Ba 61%, Sb 38%"}, {"frequency_cm-1": 138, "symmetry": "B1u (∥ c)", "relative_intensity": 100, "raman_active": false, "kinetic_energy": "Zn 81%, Sb 19%", "motion": "stretches Zn–Sb"}, {"frequency_cm-1": 153, "symmetry": "B3u (∥ a)", "relative_intensity": 17, "raman_active": false, "kinetic_energy": "Zn 74%, Sb 17%", "motion": "stretches Zn–Sb"}, {"frequency_cm-1": 157, "symmetry": "B2u (∥ b)", "relative_intensity": 29, "raman_active": false, "kinetic_energy": "Zn 71%, Sb 23%", "motion": "stretches Zn–Sb"}, {"frequency_cm-1": 171, "symmetry": "B1g", "relative_intensity": null, "raman_active": true, "kinetic_energy": "Zn 70%, Sb 22%", "motion": "stretches Zn–Sb"}], "all_absorbing_lines_cm-1": [67, 68, 89, 91, 92, 106, 109, 138, 153, 157], "their_relative_intensities": [6, 0, 89, 52, 2, 55, 72, 100, 17, 29]}, "structure": {"cell": {"a": 7.197, "b": 14.161, "c": 6.967}, "sites": [["Ba", "8j", 0.2038, 0.3632, 0], ["Zn", "4a", 0, 0, 0.25], ["Sb", "8j", 0.2054, 0.1104, 0]], "relaxed_in": "r²SCAN+rVV10", "starting_structure": "a measured one from the Crystallography Open Database"}, "ground_state": {"method": "r²SCAN+rVV10", "program": "dft", "energy_above_hull_meV_per_atom": 0, "magnetic_order": "none"}, "notes_on_the_results": {"notes": ["The second strongest line, at 89 cm⁻¹, is 89% as strong as the strongest, so a small error could make them change places.", "The Born charges, as means over directions and each element's atoms, are 2.59 for Ba, 1.65 for Zn and −3.42 for Sb."]}, "run_times": {"this_property": ["r²SCAN+rVV10 finite-difference Γ-point phonons with their ground state (10 atoms, 128 k-points): 5.4 min on 16 vCPUs (Intel Xeon).", "r²SCAN DFPT permittivity and Born charges with their ground state (10 atoms, 128 k-points, 320-point k-mesh for the field's response in a reduced basis): 5.8 min on 16 vCPUs (AMD EPYC).", "r²SCAN DFPT permittivity and Born charges with their ground state (10 atoms, 432 k-points, 1,008-point k-mesh for the field's response in a reduced basis): 9.7 min on 32 vCPUs (AMD EPYC).", "Together these used 8.2 vCPU-hours."]}}